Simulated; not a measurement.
{"formula": "Pt6Cu3Al", "space_group": "P2_1/m", "property": "electric field gradients and quadrupole couplings", "method": {"name": "r²SCAN", "program": "dft", "known_error": "These runs use's own PAW data, which differ from the ground state's."}, "notes": ["The gradients are for atoms at rest. Vzz is the tensor's principal value of largest size. A coupling is the size of eQVzz/h, for the isotope's tabulated quadrupole moment Q (Stone, IAEA, INDC(NDS)-0833, 2021). A site's number counts its element's sites in the structure's order.", "Spin–orbit coupling is left out, which can move the gradients at and beside Pt. In our tests it moved some heavy elements' by next to nothing, and Bi's in Bi₂Se₃ by over half."], "caution": "Some of these results are doubtful; see the notes after them.", "values": {"sites": {"Pt1": {"Vzz_1e21_V_per_m2": -3.06, "asymmetry": 0.57, "Vzz_axis": "at 45° to its shortest bond (to Cu)"}, "Pt2": {"Vzz_1e21_V_per_m2": 12.1, "asymmetry": 0.51, "Vzz_axis": "at 49° to its shortest bond (to Cu)"}, "Pt3": {"Vzz_1e21_V_per_m2": 5.67, "asymmetry": 0.56, "Vzz_axis": "along b"}, "Pt4": {"Vzz_1e21_V_per_m2": 3.86, "asymmetry": 0.6, "Vzz_axis": "at 31° to its shortest bond (to Al)"}, "Pt5": {"Vzz_1e21_V_per_m2": 13.0, "asymmetry": 0.55, "Vzz_axis": "at 40° to its shortest bond (to Al)"}, "Pt6": {"Vzz_1e21_V_per_m2": -7.34, "asymmetry": 0.56, "Vzz_axis": "along b"}, "Cu1": {"Vzz_1e21_V_per_m2": -0.37, "asymmetry": 0.53, "isotope": "63Cu", "quadrupole_coupling_size_MHz": 1.96, "highest_NQR_line_MHz": 1.03}, "Cu2": {"Vzz_1e21_V_per_m2": 0.33, "asymmetry": 0.32, "isotope": "63Cu", "quadrupole_coupling_size_MHz": 1.77, "highest_NQR_line_MHz": 0.901}, "Cu3": {"Vzz_1e21_V_per_m2": -0.68, "asymmetry": 0.14, "isotope": "63Cu", "quadrupole_coupling_size_MHz": 3.6, "highest_NQR_line_MHz": 1.8}, "Al": {"Vzz_1e21_V_per_m2": -1.07, "asymmetry": 0.52, "isotope": "27Al", "quadrupole_coupling_size_MHz": 3.79, "highest_NQR_line_MHz": 1.09}}}, "structure": {"cell": {"a": 8.281, "b": 3.907, "c": 8.694, "beta": 93.99}, "sites": [["Pt", "2e", 0.0426, 0.25, 0.4], ["Pt", "2e", 0.2481, 0.25, 0.9952], ["Pt", "2e", 0.3418, 0.25, 0.2999], ["Pt", "2e", 0.4479, 0.25, 0.6017], ["Pt", "2e", 0.6415, 0.25, 0.1903], ["Pt", "2e", 0.8646, 0.25, 0.8058], ["Cu", "2e", 0.1547, 0.25, 0.6969], ["Cu", "2e", 0.7522, 0.25, 0.4982], ["Cu", "2e", 0.9463, 0.25, 0.1029], ["Al", "2e", 0.5635, 0.25, 0.8894]], "relaxed_in": "r²SCAN", "starting_structure": "a calculated one from the Alexandria database"}, "ground_state": {"method": "r²SCAN", "program": "dft", "energy_above_hull_meV_per_atom": 38, "magnetic_order": "none"}, "notes_on_the_results": {"notes": ["By Löwdin's projections in the DFT code, Pt2's d orbitals hold 9.10 electrons, and dxy + dx²−y² − (dxz + dyz)/2 − dz² is −0.10, with z along the axis of Vzz; Pt5's d orbitals hold 9.08 electrons, and dxy + dx²−y² − (dxz + dyz)/2 − dz² is −0.09, with z along the axis of Vzz; Pt6's d orbitals hold 9.09 electrons, and dxy + dx²−y² − (dxz + dyz)/2 − dz² is +0.06, with z along the axis of Vzz. These counts move charge from anions to cations, so they compare only between sites with like neighbours, and to about 0.03 electron. A positive imbalance makes Vzz more positive, but uneven p orbitals, which aren't counted, often outweigh it.", "The gradient at Pt1, Pt2, Pt3, Pt4, Pt5 and Pt6 is what is left of large parts that cancel.", "At Cu1, Cu2, Cu3 and Al, a coarser mesh of k-points may change the gradient by up to a quarter, or by 0.04 × 10²¹ V/m² where it is small.", "We haven't compared a gradient at Pt1, Pt2, Pt3, Pt4, Pt5 and Pt6 with measurement, so the known error doesn't cover it."]}, "run_times": {"this_property": ["r²SCAN single point with electric field gradients (20 atoms, 720 k-points): 1.9 min on 16 vCPUs (Intel Xeon).", "r²SCAN single point with electric field gradients on a coarser k-mesh as a check (20 atoms, 330 k-points): 56 s on 16 vCPUs (Intel Xeon).", "r²SCAN single point (20 atoms, 330 k-points): 66 s on 16 vCPUs (Intel Xeon).", "Together these used 63 vCPU-minutes."]}}